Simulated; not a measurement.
{"material": "amorphous SiO₂/largely crystalline HfO₂ with an oxide layer of 75% Ba and 25% Eu", "family": "dipole layers between amorphous silica and largely crystalline hafnia", "design": {"dopant": "Eu", "codopant": "Ba", "share": 75}, "added_cations_1e14_per_cm2": {"Ba": 5.44, "Eu": 1.81}, "method": "Learned potentials made this structure. NEP89 quenched the two films, and PET-MAD relaxed them, and then, with every mass set to 25 u, melted the middle of the stack at 5000 K, held it at 3200 K for 4.5 ps, cooled it to 1400 K in 9 ps and then to 100 K, and relaxed it. r²SCAN in VASP at 420 eV (PAW, Γ point, dipole correction) then relaxed it for up to 12 steps, towards 0.12 eV/Å. Atoms tagged 0 stayed where the potentials put them, and those tagged 2 moved as one body. A threshold shift is the vacuum step of a blank, which is the same stack with a layer of HfO₂, less this stack's. The learned potential is poor for open 4f shells, so it melted Y in place of Eu, and only the DFT relaxation tells the two apart. There Eu is trivalent, with its 4f electrons held in the core, so their levels are left out of the gap. Our DFT code has no PAW file of Eu, Gd or Yb with 4f in the core, so VASP calculated these cells. The undoped ones are our DFT code's.", "check_against_measurements": "This method missed its check: for six elements, differences between mean shifts were 0.32 V off, where 0.25 was allowed and predicting no change gives 0.44. That supports a large change's direction, and not its size. The other quantities are unchecked. No measured shift was compared for Ba. No measured shift was compared for Eu.", "limits": "There is no silicon channel, gate metal or fixed charge, and the layer was put at the interface by hand. The potentials have no explicit long-range electrostatics. PET-MAD's energies favour large dipoles more than r²SCAN's do, so it probably exaggerates differences between layers. The slab's free faces can set its gap. The melt's height is fixed by an assumed volume for each oxide, which the added thickness mostly repeats.", "note": "This is one small glass. Its step scatters from glass to glass by 0.6 to 1.2 V, depending on the layer, so only the mean of many is a prediction. A state's shares are of its weight inside VASP's PAW spheres, and another division would give other shares.", "zero_of_the_shifts": "The blank only adds HfO₂ to HfO₂, which should shift nothing, yet its vacuum step lies 0.26 ± 0.05 V from that of the stack with no layer, for an unknown cause. So the zero of these shifts is unsure by about that much, and those from the blank were mostly more negative than the measured ones.", "threshold_shift_of_all_cells_V": {"mean": -1.198, "standard_error": 0.086, "cells": 127, "mean_from_the_stack_with_no_layer": -0.934}, "r2SCAN": {"vacuum_step_hafnia_less_silica_eV": -1.271, "slab_gap_eV": 4.207, "highest_filled_state_shares": {"O": 0.92, "Si": 0.0, "Hf": 0.08, "Ba": 0.0, "Eu": 0.0}, "lowest_empty_state_shares": {"O": 0.14, "Si": 0.0, "Hf": 0.86, "Ba": 0.0, "Eu": 0.0}, "threshold_shift_V": -0.373, "largest_force_left_eV_per_angstrom": 0.442, "dopants": {"Ba": {"effective_coordination_number": 5.38, "oxygen_bond_angstrom": 2.702, "share_of_its_oxygens_on_Si": 0.63, "share_of_its_oxygens_on_Hf": 0.44}, "Eu": {"effective_coordination_number": 5.19, "oxygen_bond_angstrom": 2.288, "share_of_its_oxygens_on_Si": 0.64, "share_of_its_oxygens_on_Hf": 0.36}}, "Si_O_Si_bridges": 42, "oxygens_on_one_Si": 13, "O_O_bonds": 0}, "structure_from_the_learned_potentials": {"cell_angstrom": [10.5, 10.5, 29.0], "elements": "O Si Si O O Si Si O O Si O O Si O O O O O Si O O O O O O O O O Si O O Si O O O Si Si O O O Si O O O Si O O Si O O Si Si Si O Si O O O O Si O O Si Si Si O Si Si O O O O O O Hf O Hf Hf O O O O Hf Hf O Hf O O O O O O Hf Hf O O Hf Hf O O Hf O O Hf Hf O O O O Hf Hf O O Hf O O Hf O O O O O Hf O O Hf O Hf O Hf O O O O Hf O O O Hf O O O O Hf Ba Ba O Ba O O O Eu Ba O O Ba O Eu O Ba O", "tags": "01110100000101101000111101010101000000001111011110100011100101011101100111221122212122111222121122112212222111121121112212121211122222121122112111111111111111111", "positions_angstrom": [[0.079, 10.281, 7.37], [2.438, 0.641, 15.255], [8.444, 5.398, 10.506], [8.784, 6.971, 10.167], [1.404, 2.57, 7.166], [7.018, 3.293, 8.818], [5.028, 10.358, 6.734], [2.867, 2.865, 5.056], [10.083, 4.404, 7.389], [9.795, 4.608, 5.778], [2.537, 8.238, 8.138], [7.498, 2.049, 9.819], [1.362, 2.436, 5.544], [1.301, 0.181, 11.657], [4.906, 0.984, 10.487], [9.0, 10.304, 5.21], [2.406, 7.325, 16.895], [5.268, 10.115, 8.313], [1.043, 3.939, 7.966], [8.203, 4.44, 5.427], [8.515, 9.297, 9.015], [7.296, 5.219, 11.605], [9.435, 2.726, 15.455], [0.773, 8.871, 9.852], [4.459, 1.349, 6.43], [7.559, 7.792, 16.185], [0.972, 0.906, 5.154], [2.636, 0.329, 9.374], [0.024, 10.211, 5.732], [2.002, 4.697, 11.844], [4.045, 9.175, 6.201], [6.143, 2.013, 10.862], [6.815, 3.069, 7.21], [0.403, 8.743, 5.211], [2.076, 5.134, 7.571], [9.358, 0.05, 8.422], [3.682, 5.298, 7.793], [0.218, 3.483, 5.017], [10.279, 6.094, 5.328], [7.656, 1.917, 5.091], [5.234, 8.262, 11.424], [7.921, 10.0, 14.079], [10.176, 2.001, 17.838], [1.097, 3.736, 9.561], [0.621, 7.326, 5.951], [3.982, 5.483, 9.342], [5.507, 3.01, 12.042], [4.208, 10.325, 9.592], [6.424, 8.044, 10.289], [2.228, 7.192, 5.74], [1.164, 10.459, 10.082], [4.264, 2.882, 5.902], [7.805, 0.562, 5.956], [8.265, 0.832, 7.501], [10.225, 1.572, 16.248], [5.602, 3.35, 9.622], [7.945, 4.61, 9.146], [6.435, 10.212, 5.951], [4.238, 3.925, 7.159], [7.286, 10.041, 12.616], [4.31, 6.599, 7.039], [1.17, 6.408, 9.874], [3.308, 7.849, 6.749], [0.984, 4.972, 10.659], [1.171, 7.656, 8.83], [10.302, 0.746, 9.57], [7.058, 3.302, 5.639], [8.003, 8.383, 10.236], [4.725, 6.933, 12.119], [5.545, 3.432, 5.022], [0.199, 7.421, 7.535], [1.734, 9.73, 14.877], [9.57, 7.307, 20.308], [3.395, 3.769, 16.555], [4.233, 3.787, 22.457], [0.351, 3.79, 23.931], [6.186, 9.279, 19.805], [3.233, 7.521, 18.778], [5.648, 5.542, 21.974], [3.119, 5.537, 22.169], [2.793, 0.286, 23.98], [7.079, 0.578, 19.984], [6.897, 2.036, 23.557], [0.141, 5.557, 19.745], [8.37, 5.537, 22.169], [6.898, 9.035, 23.558], [0.237, 7.289, 15.072], [4.643, 9.056, 18.425], [4.15, 5.667, 18.432], [8.042, 7.285, 23.981], [5.602, 3.79, 23.929], [5.646, 2.04, 21.972], [0.904, 8.505, 16.333], [1.648, 9.034, 23.559], [6.969, 7.362, 19.855], [9.831, 3.727, 20.303], [1.648, 5.536, 23.56], [4.234, 7.287, 22.458], [4.79, 2.093, 18.248], [9.571, 5.705, 18.055], [1.647, 2.036, 23.557], [0.352, 0.29, 23.931], [3.35, 0.426, 16.588], [9.485, 3.787, 22.457], [9.484, 7.288, 22.458], [0.351, 7.291, 23.933], [0.397, 2.041, 21.974], [6.592, 0.846, 16.266], [10.111, 0.256, 20.216], [8.148, 7.29, 18.086], [5.798, 5.632, 19.774], [3.12, 9.036, 22.169], [2.258, 1.88, 19.186], [0.34, 2.057, 19.731], [8.043, 0.285, 23.98], [1.467, 4.412, 18.743], [7.785, 9.835, 16.162], [4.377, 3.803, 20.324], [2.792, 7.284, 23.982], [3.119, 2.038, 22.168], [7.519, 9.277, 18.219], [8.369, 9.037, 22.169], [3.496, 0.326, 18.583], [2.794, 3.786, 23.983], [1.564, 7.107, 19.796], [9.483, 0.288, 22.456], [4.516, 0.333, 20.336], [5.923, 2.135, 19.989], [6.748, 5.797, 17.911], [4.233, 0.287, 22.456], [5.601, 0.291, 23.93], [0.399, 5.541, 21.975], [8.37, 2.038, 22.167], [5.601, 7.29, 23.933], [0.306, 8.857, 19.78], [0.398, 9.04, 21.973], [2.023, 9.45, 18.806], [9.738, 0.008, 16.167], [6.898, 5.536, 23.559], [5.648, 9.04, 21.974], [4.444, 7.251, 20.389], [6.892, 3.844, 19.793], [8.044, 3.786, 23.982], [3.316, 3.728, 18.531], [2.837, 2.222, 11.911], [7.937, 3.575, 17.462], [3.438, 1.402, 14.259], [0.399, 8.526, 12.725], [1.247, 1.684, 15.677], [7.062, 1.039, 12.027], [4.079, 9.023, 10.551], [5.072, 5.05, 11.074], [1.002, 4.881, 16.045], [6.248, 3.827, 15.355], [5.861, 9.261, 12.551], [7.819, 3.252, 13.438], [8.358, 9.174, 11.645], [4.915, 2.202, 15.854], [9.888, 4.892, 11.129], [5.354, 6.124, 15.813], [10.105, 8.41, 17.921]]}, "structure_after_r2SCAN": {"cell_angstrom": [10.5, 10.5, 29.0], "elements": "O Si Si O O Si Si O O Si O O Si O O O O O Si O O O O O O O O O Si O O Si O O O Si Si O O O Si O O O Si O O Si O O Si Si Si O Si O O O O Si O O Si Si Si O Si Si O O O O O O Hf O Hf Hf O O O O Hf Hf O Hf O O O O O O Hf Hf O O Hf Hf O O Hf O O Hf Hf O O O O Hf Hf O O Hf O O Hf O O O O O Hf O O Hf O Hf O Hf O O O O Hf O O O Hf O O O O Hf Ba Ba O Ba O O O Eu Ba O O Ba O Eu O Ba O", "tags": "01110100000101101000111101010101000000001111011110100011100101011101100111221122212122111222121122112212222111121121112212121211122222121122112111111111111111111", "positions_angstrom": [[0.079, 10.281, 7.37], [2.789, 1.021, 15.041], [8.448, 5.452, 10.392], [8.794, 7.0, 10.017], [1.404, 2.57, 7.166], [7.014, 3.344, 8.797], [5.028, 10.358, 6.734], [2.867, 2.865, 5.056], [10.083, 4.404, 7.389], [9.795, 4.608, 5.778], [2.537, 8.238, 8.138], [7.541, 2.141, 9.811], [1.362, 2.436, 5.544], [1.332, 0.337, 11.588], [4.958, 1.041, 10.445], [9.0, 10.304, 5.21], [2.894, 7.691, 16.628], [5.268, 10.115, 8.313], [1.043, 3.939, 7.966], [8.203, 4.44, 5.427], [8.466, 9.292, 8.913], [7.313, 5.322, 11.506], [9.892, 3.182, 15.139], [0.778, 8.916, 9.837], [4.459, 1.349, 6.43], [8.006, 8.215, 15.91], [0.972, 0.906, 5.154], [2.667, 0.34, 9.333], [0.024, 10.211, 5.732], [1.927, 4.76, 11.88], [4.045, 9.175, 6.201], [6.175, 2.087, 10.847], [6.815, 3.069, 7.21], [0.403, 8.743, 5.211], [2.076, 5.134, 7.571], [9.358, 0.05, 8.422], [3.682, 5.298, 7.793], [0.218, 3.483, 5.017], [10.279, 6.094, 5.328], [7.656, 1.917, 5.091], [5.284, 8.352, 11.497], [8.306, 10.164, 13.836], [10.483, 2.511, 17.595], [1.126, 3.758, 9.566], [0.621, 7.326, 5.951], [3.975, 5.471, 9.344], [5.597, 3.069, 12.067], [4.237, 10.367, 9.597], [6.418, 8.029, 10.321], [2.228, 7.192, 5.74], [1.182, 10.502, 10.041], [4.264, 2.882, 5.902], [7.805, 0.562, 5.956], [8.265, 0.832, 7.501], [10.598, 2.035, 16.029], [5.619, 3.402, 9.636], [7.931, 4.675, 9.045], [6.435, 10.212, 5.951], [4.238, 3.925, 7.159], [7.428, 10.127, 12.51], [4.31, 6.599, 7.039], [1.156, 6.434, 9.856], [3.308, 7.849, 6.749], [0.964, 5.021, 10.65], [1.162, 7.686, 8.83], [10.276, 0.756, 9.569], [7.058, 3.302, 5.639], [7.989, 8.386, 10.144], [4.749, 7.069, 12.26], [5.545, 3.432, 5.022], [0.199, 7.421, 7.535], [2.046, 10.128, 14.704], [10.034, 7.804, 20.014], [3.812, 4.268, 16.25], [4.702, 4.28, 22.14], [0.82, 4.282, 23.615], [6.579, 9.724, 19.514], [3.684, 7.974, 18.486], [6.117, 6.034, 21.658], [3.588, 6.029, 21.852], [3.262, 0.778, 23.663], [7.458, 1.038, 19.642], [7.366, 2.529, 23.241], [0.588, 6.044, 19.447], [8.839, 6.03, 21.853], [7.366, 9.528, 23.241], [0.62, 7.641, 14.987], [5.05, 9.524, 18.146], [4.579, 6.124, 18.17], [8.511, 7.778, 23.665], [6.071, 4.282, 23.613], [6.115, 2.532, 21.655], [1.392, 8.868, 16.176], [2.117, 9.527, 23.242], [7.412, 7.826, 19.579], [10.281, 4.237, 20.019], [2.116, 6.028, 23.243], [4.703, 7.78, 22.142], [5.185, 2.546, 17.911], [9.994, 6.186, 17.79], [2.116, 2.529, 23.241], [0.821, 0.782, 23.614], [3.838, 0.799, 16.267], [9.954, 4.28, 22.141], [9.953, 7.781, 22.141], [0.82, 7.784, 23.617], [0.866, 2.533, 21.657], [7.037, 1.303, 15.797], [10.585, 0.75, 19.921], [8.568, 7.746, 17.81], [6.238, 6.098, 19.468], [3.589, 9.528, 21.853], [2.657, 2.334, 18.83], [0.766, 2.569, 19.438], [8.512, 0.778, 23.664], [1.903, 4.87, 18.473], [8.18, 10.266, 15.936], [4.803, 4.265, 20.013], [3.261, 7.776, 23.665], [3.588, 2.531, 21.852], [7.883, 9.731, 17.913], [8.838, 9.53, 21.853], [3.907, 0.794, 18.256], [3.262, 4.279, 23.666], [2.007, 7.606, 19.493], [9.952, 0.78, 22.14], [4.916, 0.816, 20.025], [6.322, 2.599, 19.652], [7.152, 6.291, 17.623], [4.702, 0.78, 22.14], [6.07, 0.784, 23.614], [0.867, 6.034, 21.658], [8.838, 2.531, 21.851], [6.07, 7.783, 23.616], [0.756, 9.351, 19.49], [0.867, 9.533, 21.657], [2.414, 9.899, 18.376], [10.051, 0.506, 15.872], [7.367, 6.028, 23.242], [6.117, 9.533, 21.658], [4.908, 7.76, 20.088], [7.29, 4.3, 19.435], [8.512, 4.278, 23.665], [3.744, 4.191, 18.216], [2.856, 2.35, 11.644], [8.331, 4.113, 17.098], [3.654, 1.816, 13.954], [0.292, 8.908, 12.803], [1.67, 2.077, 15.616], [7.116, 1.111, 11.964], [4.136, 9.118, 10.626], [5.057, 5.138, 11.164], [1.424, 5.243, 15.702], [6.652, 4.308, 15.0], [6.013, 9.325, 12.598], [8.177, 3.355, 13.208], [8.392, 9.233, 11.483], [5.274, 2.65, 15.434], [9.852, 4.893, 11.037], [5.74, 6.638, 15.469], [10.484, 8.916, 17.662]]}, "run_times": ["melt and quench of 2 cells with the learned potential PET-MAD, 64 runs (161 atoms): 1,944 to 5,264 s each on 4 vCPUs (AMD EPYC, Intel Xeon).", "r²SCAN relaxation in VASP, 128 runs (161 atoms): 1,142 to 6,429 s each on 16 vCPUs (AMD EPYC, Intel Xeon).", "HSE06 single point in VASP, 4 runs (161 atoms): 1,401 to 2,580 s each on 16 vCPUs (AMD EPYC)."]}